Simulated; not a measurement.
{"series": "Capture at the levels of In_Ge–v_Ge in germanium", "what_changes": "the charge", "about": "These values are gathered from the members' own records, and the series may have further members that aren't given here. A pair of members is compared in the methods that have both. The methods disagree on it if two put it in opposite orders, each by more than any stated margin, and it's otherwise too close to tell if one is within that margin. Signs are counted likewise. A percentage is null where the mean size is within the margin. Agreement between methods doesn't show that they're right.", "quantities": [{"quantity": "the level above the valence band, in eV", "methods_and_checks": ["DFT, in supercells of 120 to 224 sites, with the screened hybrid HSE06, r²SCAN with 1/ε∞ of exact exchange (DD-r²SCAN), the middle-range hybrid HISS and plain r²SCAN. Each has its own band edges and its own curves, along the line between the two charges' minima. A small v is a vacancy. HSE06's levels passed their lab check, missing 55 measured ones, mostly in Si, Ge and GaN, by 0.13 eV on average (10% of the gap), while HISS's and r²SCAN's failed it. HSE06's differences within a host missed by 0.14 eV, nearly their own mean size, its only three in oxides were about 0.4 eV too shallow, and no gate oxide or silicon nitride was checked."], "members": [{"member": "(0/-1)", "note": "Its own record has further notes. In In_Ge–v_Ge(0), In has left its site. In In_Ge–v_Ge(-1), In has left its site.", "HISS": 0.26}, {"member": "(-1/-2)", "note": "Its own record has further notes. In In_Ge–v_Ge(-1), In has left its site. In In_Ge–v_Ge(-2), In has left its site.", "HSE06": 0.4, "DD-r²SCAN": 0.38, "HISS": 0.47}, {"member": "(-2/-3)", "note": "Its own record has further notes. In In_Ge–v_Ge(-2), In has left its site. In In_Ge–v_Ge(-3), In has left its site.", "HSE06": 0.59, "DD-r²SCAN": 0.57, "HISS": 0.71}]}, {"quantity": "the mean of the two charges' relaxation energies, in eV", "methods_and_checks": ["DFT, in supercells of 120 to 224 sites, with the screened hybrid HSE06, r²SCAN with 1/ε∞ of exact exchange (DD-r²SCAN), the middle-range hybrid HISS and plain r²SCAN. Each has its own band edges and its own curves, along the line between the two charges' minima. A small v is a vacancy. These missed their lab check: 20 in HSE06, mostly in GaN, were too large by 0.17 eV on average (53% of their mean), as an offset and not a factor, though changes within a host were good to 28%."], "members": [{"member": "(0/-1)", "note": "Its own record has further notes. In In_Ge–v_Ge(0), In has left its site. In In_Ge–v_Ge(-1), In has left its site."}, {"member": "(-1/-2)", "note": "Its own record has further notes. In In_Ge–v_Ge(-1), In has left its site. In In_Ge–v_Ge(-2), In has left its site."}, {"member": "(-2/-3)", "note": "Its own record has further notes. In In_Ge–v_Ge(-2), In has left its site. In In_Ge–v_Ge(-3), In has left its site."}]}, {"quantity": "the classical barrier to capturing an electron, in eV, where the level is in the gap and the curves give one under 2.5", "methods_and_checks": ["DFT, in supercells of 120 to 224 sites, with the screened hybrid HSE06, r²SCAN with 1/ε∞ of exact exchange (DD-r²SCAN), the middle-range hybrid HISS and plain r²SCAN. Each has its own band edges and its own curves, along the line between the two charges' minima. A small v is a vacancy. These missed their lab check: half of 16 in HSE06 were 0.12 to 2.3 eV where the measured activation energy is under 0.09, so a high one doesn't show that the real capture is slow."], "members": [{"member": "(0/-1)", "note": "Its own record has further notes. In In_Ge–v_Ge(0), In has left its site. In In_Ge–v_Ge(-1), In has left its site. HSE06's is over 2.5."}, {"member": "(-1/-2)", "note": "Its own record has further notes. In In_Ge–v_Ge(-1), In has left its site. In In_Ge–v_Ge(-2), In has left its site."}, {"member": "(-2/-3)", "note": "Its own record has further notes. In In_Ge–v_Ge(-2), In has left its site. In In_Ge–v_Ge(-3), In has left its site."}]}]}